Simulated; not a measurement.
{"formula": "Hf2Pd4In3", "space_group": "P-3m1", "property": "orbital make-up of the electronic states", "method": {"name": "r²SCAN, with Löwdin's projections of the states", "program": "our DFT code", "known_error": "In our tests on 61 crystals, our DFT code and VASP agreed within 0.05 eV on a centre and 1 point on a share nine times in ten, but another choice of orbitals often changes a share by 10 to 60% of itself, and typically moves a centre by 0.1 eV, or by 0.3 for an early metal's d and 0.7 for a metal's p."}, "notes": ["Our DFT code projects the states on free atoms' orbitals, made orthogonal by Löwdin's method, and our own script averages over energy, so counts and shares are approximate.", "A shell's centre is the mean energy of the middle 80% of its filled states, over all its element's atoms, and its marks are the means around their 10% and 90% points. Its count includes its share of the bonds, so a formally empty shell has one too.", "Energies are from the Fermi level, and states are counted down to −12 eV, or −17 for Hf 5d, In 5s and In 5p. A shell may have gaps between its marks, so its centre is a mean and needn't be a level. Weight in a distant band can pull a mark far out, and the centre too.", "Densities of states are of both spins, and are converged to about 5%, except beside narrow peaks and in dips. Those at the Fermi level are averaged over about 0.1 eV, so beside a steep edge they take in its tail.", "The rest of the states lies in shells that aren't named, such as most elements' outer s, or in no orbital, as between the atoms. Most metals' empty p shells aren't projected on, so their neighbours' counts and shares take in part of that weight.", "These states are calculated without spin–orbit coupling, which would split Hf 5d and In 5p."], "values": {"filled_shells": {"Hf 5d": {"electrons_per_atom": 2.8, "centre_eV": -2.87, "lower_mark_eV": -6.0, "upper_mark_eV": -0.4}, "Pd 4d": {"electrons_per_atom": 9.3, "centre_eV": -3.66, "lower_mark_eV": -4.9, "upper_mark_eV": -2.1}, "In 5s": {"electrons_per_atom": 1.0, "centre_eV": -6.59, "lower_mark_eV": -8.9, "upper_mark_eV": -2.0}, "In 5p": {"electrons_per_atom": 2.3, "centre_eV": -3.49, "lower_mark_eV": -6.9, "upper_mark_eV": -0.6}}, "states_at_the_fermi_level_per_eV_per_atom": 0.49, "mean_states_per_eV_per_atom_in_ranges_from_the_fermi_level": {"−1.5 to 0 eV": 0.47, "−0.3 to 0 eV": 0.48, "0 to 0.3 eV": 0.58, "0 to 1.5 eV": 0.47}, "shares_at_the_fermi_level_percent": {"Hf 5d": 44, "Pd 4d": 24, "In 5p": 20, "In 5s": 4, "the rest": 9}, "states_at_the_fermi_level_per_eV_per_atom_of_its_element": {"Hf 5d": 0.97, "Pd 4d": 0.27, "In 5s": 0.054, "In 5p": 0.29}}, "structure": {"cell": {"a": 4.661, "c": 8.683}, "sites": [["Hf", "2d", "1/3", "2/3", 0.2132], ["Pd", "2c", 0, 0, 0.3339], ["Pd", "2d", "1/3", "2/3", 0.8968], ["In", "1a", 0, 0, 0], ["In", "2d", "1/3", "2/3", 0.5789]], "relaxed_in": "r²SCAN", "starting_structure": "a calculated one from the Alexandria database"}, "ground_state": {"method": "r²SCAN", "program": "our DFT code", "energy_above_hull_meV_per_atom": 93, "magnetic_order": "none"}, "notes_on_the_results": {"notes": ["Within 1.5 eV of the Fermi level the density of states, per eV and atom and averaged over about 0.1 eV, is highest (0.62) at +0.80 eV. Within 1.5 eV of the Fermi level it is lowest (0.31) at +0.50 eV."]}, "run_times": {"this_property": ["Our DFT code, r²SCAN single point with density of states (9 atoms, 324 k-points, 2,048-point k-mesh for the density of states): 12 s on 16 vCPUs (AMD EPYC)."]}}